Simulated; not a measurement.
{"formula": "Tl2Nb3Cl9", "space_group": "C2/m", "property": "Bader charges", "method": {"name": "r²SCAN+rVV10, with Bader's analysis of the density", "program": "our DFT code", "known_error": "In our tests on over 100 crystals, our DFT code's and VASP's mean charges of an element differed by 0.01 e in the median, and by about 0.3 e at most, in perchlorates, where our DFT code's match a calculation with all the electrons."}, "notes": ["Sites are numbered by element in the order of the structure's list, and are given only where an element's atoms differ by 0.05 e or more.", "A Bader charge is not an oxidation state: in a salt it's usually smaller, and in an alloy it also counts how the atoms share the space.", "Our own script averages the atoms' charges, and gives any maximum of the density on a bond between two like atoms of a non-metal or metalloid to those atoms.", "The values leave out spin–orbit coupling.", "The remaining notes are on the crystal's structure and ground state.", "The gap of a halide in r²SCAN+rVV10 is typically 25 to 35% too narrow, by our tests."], "structure": {"cell": {"a": 10.651, "b": 15.555, "c": 9.506, "beta": 117.29}, "sites": [["Tl", "8j", 0.0991, 0.1537, 0.332], ["Nb", "4i", 0.3961, 0, 0.1387], ["Nb", "8j", 0.1354, 0.4065, 0.1427], ["Cl", "4g", 0, 0.2788, 0], ["Cl", "4i", 0.1762, 0, 0.6615], ["Cl", "4i", 0.2651, 0, 0.3075], ["Cl", "8j", 0.0373, 0.3883, 0.3296], ["Cl", "8j", 0.1939, 0.2131, 0.6767], ["Cl", "8j", 0.2184, 0.1113, 0.9947]], "relaxed_in": "r²SCAN+rVV10", "starting_structure": "a calculated one from the Materials Project"}, "values": {"mean_charges_e": {"Tl": 0.77, "Nb": 1.39, "Cl": -0.63}, "charges_of_unlike_sites_e": {"Nb1": 1.43, "Nb2": 1.37, "Cl1": -0.62, "Cl2": -0.64, "Cl3": -0.67, "Cl4": -0.6, "Cl5": -0.68, "Cl6": -0.61}, "mean_basin_volumes_Å3": {"Tl": 30.9, "Nb": 13.8, "Cl": 27.1}}, "ground_state": {"method": "r²SCAN+rVV10", "program": "our DFT code", "energy_above_hull_meV_per_atom": 0, "magnetic_order": "none"}, "run_times": {"this_property": ["Our DFT code, r²SCAN+rVV10 single point with Bader charges (28 atoms, 60 k-points): 44 s on 16 vCPUs (Intel Xeon)."]}}